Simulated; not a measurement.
{"formula": "Nb5Cu4Si4", "space_group": "I4/m", "property": "relaxed structure and formation energy", "method": {"name": "r²SCAN", "program": "dft", "known_error": "On alloys and other crystals with few anions or none in our tests, it missed measured formation enthalpies by 0.05 eV per atom and volumes by 1.5% on average. Its competing phases and elements may have used one too. Put on one zero, their energies agreed within 0.13 meV per atom in nine of ten, but about one magnetic run in fifty ended in another state."}, "notes": ["A learned potential took the relaxation's first steps, and DFT finished it. No distortion of lower symmetry was looked for, except any that an order of spins or orbitals brings, so the crystal may be unstable against one.", "The hull is built from a list of measured and predicted phases of these elements, in the same method. Most of those were relaxed by a learned potential and then loosely by DFT, which in a few left the potential's cell as it was.", "In our tests the cohesive energies of 22 transition metals missed by 0.4 eV per atom on average, and a compound carries its elements' errors in proportion.", "The states at the Fermi level are averaged over about 0.1 eV.", "A label such as Nb1 counts that element's sites, in the structure's order.", "The formation energy is relative to bcc Nb, fcc Cu and diamond Si.", "Our list of phases has no other structure of this formula, so none was compared."], "values": {"formation_energy_eV_per_atom": -0.544, "energy_above_hull_meV_per_atom": 0, "cohesive_energy_eV_per_atom": 5.65, "band_gap_eV": 0.0, "states_at_fermi_level_per_eV_per_atom": 0.28, "unenhanced_sommerfeld_coefficient_mJ_per_K2_per_mol_of_atoms": 0.65, "density_g_per_cm3": 7.42, "volume_Å3_per_atom": 14.31, "magnetic_order": "none", "dimensions_of_bonding": 3, "is_polar": false, "nearest_neighbours_Å": {"Cu–Si": 2.32, "Nb–Si": 2.6}, "neighbours": {"Nb1": "4 Si at 2.65 Å and 8 Nb at 2.99 Å [distorted cuboctahedron]", "Nb2": "5 Si (2 at 2.60, 2 at 2.69 and 1 at 2.77 Å), 4 Cu (2 at 2.91 and 2 at 2.96 Å) and 6 Nb (2 at 2.99, 2 at 3.23 and 2 at 3.38 Å)", "Cu": "3 Si (2 at 2.32 and 1 at 2.36 Å), 5 Cu (4 at 2.61 and 1 at 2.67 Å) and 4 Nb (2 at 2.91 and 2 at 2.96 Å)", "Si": "3 Cu (2 at 2.32 and 1 at 2.36 Å) and 6 Nb at 2.60 to 2.77 Å"}, "shortest_distances_of_other_pairs_Å": {"Si–Si": 3.59}, "lowest_mixture_of_other_formulas": [{"formula": "NbCuSi", "space_group": "P4/nmm", "share_of_atoms": 0.577, "formation_energy_eV_per_atom": -0.526, "structure_is_from": "OQMD"}, {"formula": "Nb5Si3", "space_group": "I4/mcm", "share_of_atoms": 0.308, "formation_energy_eV_per_atom": -0.738, "structure_is_from": "the Materials Project"}, {"formula": "Cu", "share_of_atoms": 0.115}], "energy_above_that_mixture_meV_per_atom": -13}, "measured": ["Measured at an unlisted temperature: a = 10.191 Å and c = 3.600 Å (Monatshefte für Chemie 99, 549, 1968; COD 1537323). The relaxed volume is 0.5% smaller. In the measured cell, the relaxed fractional coordinates put every atom within 0.02 Å of its measured place.", "Measured: volume 14.38 Å³/atom (diffraction)."], "structure": {"cell": {"a": 10.178, "c": 3.592}, "sites": [["Nb", "2a", 0, 0, 0], ["Nb", "8h", 0.3042, 0.3703, 0], ["Cu", "8h", 0.1035, 0.581, 0], ["Si", "8h", 0.0586, 0.2536, 0]], "relaxed_in": "r²SCAN", "before_relaxation": {"source": "a measured one from the Crystallography Open Database", "space_group": "I4/m", "cell": {"a": 10.191, "c": 3.6}, "sites": [["Nb", "2a", 0, 0, 0], ["Nb", "8h", 0.3042, 0.3714, 0], ["Cu", "8h", 0.103, 0.5816, 0], ["Si", "8h", 0.0596, 0.2519, 0]]}}, "notes_on_the_results": {"notes": ["The relaxed crystal is itself among the listed phases, one from the Materials Project, and the Materials Project or the COD lists a sample in its space group.", "No lower state came from starting with parallel spins."]}, "run_times": {"relaxation_and_ground_state": ["r²SCAN single point, 4 runs (13 atoms): from 11 s (180 k-points, light settings) to 17 s (180 k-points, spin-polarised, light settings) on 4 vCPUs (AMD EPYC), summing to 60 s.", "r²SCAN single point (13 atoms, 648 k-points): 9 s on 16 vCPUs (AMD EPYC).", "r²SCAN relaxation (13 atoms, 324 k-points, 4 steps): 12 s on 16 vCPUs (AMD EPYC).", "r²SCAN single point with band energies (13 atoms, 324 k-points, bands at 195 k-points): 10 s on 16 vCPUs (AMD EPYC).", "Together these used 12 vCPU-minutes."]}}